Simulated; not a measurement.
{"formula": "YAu4Zn6", "space_group": "P-6m2", "property": "Mössbauer parameters", "of": {"nucleus": "197Au"}, "method": {"name": "r²SCAN", "program": "dft", "known_error": "Those of linear gold(I) were 11 to 38% too small, and those of square-planar gold(III) up to 1.9 mm/s off, most of all where the measured one is near zero."}, "notes": ["Spin–orbit coupling is left out, which can move the gradients at and beside Au. In our tests it moved some heavy elements' by next to nothing, and Bi's in Bi₂Se₃ by over half.", "The line was fitted to shifts from −1.47 to +2.45 mm/s, so one outside that range may be further off."], "caution": "Some of these results are doubtful; see the notes after them.", "structure": {"cell": {"a": 7.362, "c": 4.1}, "sites": [["Y", "1a", 0, 0, 0], ["Au", "1c", "1/3", "2/3", 0], ["Au", "3k", 0.8061, 0.1939, 0.5], ["Zn", "3j", 0.5381, 0.4619, 0], ["Zn", "3k", 0.2046, 0.7954, 0.5]], "relaxed_in": "r²SCAN", "starting_structure": "a calculated one from the Alexandria database"}, "values": {"sites": {"Au1": {"isomer_shift_mm_per_s": null, "quadrupole_splitting_mm_per_s": -1.45, "Vzz_1e21_V_per_m2": -13.7, "asymmetry": 0, "Vzz_axis": "along c"}, "Au2": {"isomer_shift_mm_per_s": null, "quadrupole_splitting_mm_per_s": 0.11}}}, "ground_state": {"method": "r²SCAN", "program": "dft", "energy_above_hull_meV_per_atom": 14, "magnetic_order": "none"}, "notes_on_the_results": {"notes": ["The parameters are for atoms at rest. Velocities are for the γ ray of 77.3 keV. The splitting has the sign of eQVzz, for the ground level's tabulated quadrupole moment Q of +547 mb (Stone, IAEA, INDC(NDS)-0833, 2021). A site's number counts its element's sites in the structure's order.", "At Au1 the isomer shift comes out as +5.06 mm/s.", "At Au2 the isomer shift comes out as +4.26 mm/s.", "At Au2, a coarser mesh of k-points changes the quadrupole splitting by 0.07 mm/s.", "So its gradient, in 10²¹ V/m², isn't given as a value: Vzz = +1.03 along c and η = 0.24.", "By Löwdin's projections in the DFT code, Au1's d orbitals hold 9.77 electrons, and dxy + dx²−y² − (dxz + dyz)/2 − dz² is +0.01, with z along the axis of Vzz; Au2's d orbitals hold 9.74 electrons, and dxy + dx²−y² − (dxz + dyz)/2 − dz² is 0.00, with z along the axis of Vzz. These counts move charge from anions to cations, so they compare only between sites with like neighbours, and to about 0.03 electron. A positive imbalance makes Vzz more positive, but uneven p orbitals, which aren't counted, often outweigh it.", "The isomer shift is against a source in Pt, from the density at the nucleus by a straight line that is fitted to the measured shifts of 12 sites. It misses those by nearly a fifth of their range, so the shift isn't given as a value."]}, "run_times": {"this_property": ["r²SCAN single point with electric field gradients (11 atoms, 1,296 k-points): 54 s on 4 vCPUs (Intel Xeon).", "r²SCAN single point with electric field gradients on a coarser k-mesh as a check (11 atoms, 588 k-points): 25 s on 4 vCPUs (Intel Xeon).", "r²SCAN single point (11 atoms, 588 k-points): 49 s on 4 vCPUs (AMD EPYC).", "Together these used 8.5 vCPU-minutes."]}}